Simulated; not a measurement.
{"formula": "LaPS4", "space_group": "I4_1/acd", "property": "infrared spectrum", "method": {"name": "r²SCAN+rVV10, from the harmonic vibrations at Γ and the Born charges, with the response to a field in r²SCAN", "program": "dft", "known_error": "In our tests of r²SCAN on 200 measured infrared and Raman lines of 41 crystals, half of the frequencies were within 1.6% and nine in ten within 7%, soft ones worst, but no intensity was compared with a measurement."}, "notes": ["By symmetry, the optical modes are 7A1g + 9B1g + 9B2g + 19Eg, seen in Raman spectra alone; 9A2u + 18Eu, seen in infrared spectra alone; and 8A1u + 9A2g + 8B1u + 8B2u, seen in neither.", "Only a few kinds of bond are examined in naming a mode's motion, so it may also stretch others.", "The lines are at their harmonic, transverse frequencies. Stability away from Γ wasn't calculated. Intensities are areas, averaged over directions and for a mole of the formula as it's written. A relative one has the largest as 100, and is null where symmetry forbids the line. Brackets give the direction of the field that is absorbed. Only the main shares of the kinetic energy are given.", "The remaining notes are on the crystal's structure and ground state.", "The gap in r²SCAN+rVV10 is typically 20 to 30% too narrow, by our tests."], "caution": "The crystal's structure or ground state is in some doubt; see the notes after the results.", "values": {"infrared_active_lines": 27, "strongest_line_cm-1": 558, "its_intensity_km_per_mol": 757, "total_intensity_km_per_mol": 2214, "highest_polar_longitudinal_frequency_cm-1": 584, "lines": [{"frequency_cm-1": 47, "symmetry": "Eg", "relative_intensity": null, "raman_active": true, "kinetic_energy": "La 65%, S 29%"}, {"frequency_cm-1": 51, "symmetry": "Eg", "relative_intensity": null, "raman_active": true, "kinetic_energy": "S 54%, La 37%"}, {"frequency_cm-1": 60, "symmetry": "B2g", "relative_intensity": null, "raman_active": true, "kinetic_energy": "La 56%, S 34%"}, {"frequency_cm-1": 60, "symmetry": "Eu (⊥ c)", "relative_intensity": 0, "raman_active": false, "kinetic_energy": "La 69%, S 30%"}, {"frequency_cm-1": 63, "symmetry": "Eu (⊥ c)", "relative_intensity": 0, "raman_active": false, "kinetic_energy": "S 53%, La 44%"}, {"frequency_cm-1": 65, "symmetry": "Eg", "relative_intensity": null, "raman_active": true, "kinetic_energy": "La 74%, S 25%"}, {"frequency_cm-1": 65, "symmetry": "A2g", "relative_intensity": null, "raman_active": false, "kinetic_energy": "La 60%, S 30%"}, {"frequency_cm-1": 77, "symmetry": "A2u (∥ c)", "relative_intensity": 0, "raman_active": false, "kinetic_energy": "La 62%, S 27%"}, {"frequency_cm-1": 81, "symmetry": "B1g", "relative_intensity": null, "raman_active": true, "kinetic_energy": "La 87%"}, {"frequency_cm-1": 82, "symmetry": "B1u", "relative_intensity": null, "raman_active": false, "kinetic_energy": "S 72%, P 28%", "motion": "shifts PS₄ groups"}, {"frequency_cm-1": 87, "symmetry": "Eu (⊥ c)", "relative_intensity": 0, "raman_active": false, "kinetic_energy": "S 61%, La 22%, P 18%", "motion": "shifts PS₄ groups"}, {"frequency_cm-1": 87, "symmetry": "Eg", "relative_intensity": null, "raman_active": true, "kinetic_energy": "S 49%, La 49%"}, {"frequency_cm-1": 94, "symmetry": "B1g", "relative_intensity": null, "raman_active": true, "kinetic_energy": "S 71%, P 25%", "motion": "shifts PS₄ groups"}, {"frequency_cm-1": 100, "symmetry": "A1u", "relative_intensity": null, "raman_active": false, "kinetic_energy": "La 88%"}, {"frequency_cm-1": 100, "symmetry": "Eu (⊥ c)", "relative_intensity": 1, "raman_active": false, "kinetic_energy": "La 53%, S 41%"}, {"frequency_cm-1": 100, "symmetry": "B1u", "relative_intensity": null, "raman_active": false, "kinetic_energy": "La 86%"}, {"frequency_cm-1": 106, "symmetry": "B2g", "relative_intensity": null, "raman_active": true, "kinetic_energy": "S 100%", "motion": "turns PS₄ groups"}, {"frequency_cm-1": 106, "symmetry": "Eg", "relative_intensity": null, "raman_active": true, "kinetic_energy": "S 65%, La 20%"}, {"frequency_cm-1": 108, "symmetry": "B2u", "relative_intensity": null, "raman_active": false, "kinetic_energy": "S 99%", "motion": "turns PS₄ groups"}, {"frequency_cm-1": 110, "symmetry": "A2g", "relative_intensity": null, "raman_active": false, "kinetic_energy": "S 97%", "motion": "turns PS₄ groups"}, {"frequency_cm-1": 113, "symmetry": "A1g", "relative_intensity": null, "raman_active": true, "kinetic_energy": "S 75%, P 25%", "motion": "shifts PS₄ groups"}, {"frequency_cm-1": 113, "symmetry": "A1u", "relative_intensity": null, "raman_active": false, "kinetic_energy": "S 72%, P 28%", "motion": "shifts PS₄ groups"}, {"frequency_cm-1": 118, "symmetry": "A2u (∥ c)", "relative_intensity": 0, "raman_active": false, "kinetic_energy": "S 97%", "motion": "turns PS₄ groups"}, {"frequency_cm-1": 121, "symmetry": "B1g", "relative_intensity": null, "raman_active": true, "kinetic_energy": "La 88%"}, {"frequency_cm-1": 123, "symmetry": "Eu (⊥ c)", "relative_intensity": 12, "raman_active": false, "kinetic_energy": "S 61%, La 29%", "motion": "stretches La–S"}, {"frequency_cm-1": 123, "symmetry": "Eg", "relative_intensity": null, "raman_active": true, "kinetic_energy": "S 73%", "motion": "shifts PS₄ groups"}, {"frequency_cm-1": 134, "symmetry": "A2u (∥ c)", "relative_intensity": 25, "raman_active": false, "kinetic_energy": "La 50%, S 39%", "motion": "stretches La–S"}, {"frequency_cm-1": 135, "symmetry": "Eu (⊥ c)", "relative_intensity": 4, "raman_active": false, "kinetic_energy": "La 52%, S 46%"}, {"frequency_cm-1": 138, "symmetry": "Eg", "relative_intensity": null, "raman_active": true, "kinetic_energy": "La 49%, S 46%", "motion": "stretches La–S"}, {"frequency_cm-1": 139, "symmetry": "Eu (⊥ c)", "relative_intensity": 11, "raman_active": false, "kinetic_energy": "S 66%, La 21%", "motion": "stretches La–S"}, {"frequency_cm-1": 140, "symmetry": "B2g", "relative_intensity": null, "raman_active": true, "kinetic_energy": "S 46%, La 40%", "motion": "shifts PS₄ groups"}, {"frequency_cm-1": 142, "symmetry": "A2g", "relative_intensity": null, "raman_active": false, "kinetic_energy": "S 70%, P 20%", "motion": "shifts PS₄ groups"}, {"frequency_cm-1": 146, "symmetry": "B2u", "relative_intensity": null, "raman_active": false, "kinetic_energy": "S 75%, P 25%", "motion": "shifts PS₄ groups"}, {"frequency_cm-1": 148, "symmetry": "A2u (∥ c)", "relative_intensity": 1, "raman_active": false, "kinetic_energy": "S 53%, La 31%, P 15%", "motion": "shifts PS₄ groups"}, {"frequency_cm-1": 149, "symmetry": "Eg", "relative_intensity": null, "raman_active": true, "kinetic_energy": "S 59%, La 32%", "motion": "stretches La–S"}, {"frequency_cm-1": 155, "symmetry": "A2g", "relative_intensity": null, "raman_active": false, "kinetic_energy": "S 58%, La 24%, P 18%", "motion": "shifts PS₄ groups"}, {"frequency_cm-1": 159, "symmetry": "B2u", "relative_intensity": null, "raman_active": false, "kinetic_energy": "S 72%, P 28%", "motion": "shifts PS₄ groups"}, {"frequency_cm-1": 160, "symmetry": "B2g", "relative_intensity": null, "raman_active": true, "kinetic_energy": "S 74%, P 22%", "motion": "shifts PS₄ groups"}, {"frequency_cm-1": 164, "symmetry": "Eg", "relative_intensity": null, "raman_active": true, "kinetic_energy": "S 83%", "motion": "stretches La–S"}, {"frequency_cm-1": 167, "symmetry": "Eu (⊥ c)", "relative_intensity": 10, "raman_active": false, "kinetic_energy": "S 68%, La 19%", "motion": "stretches La–S"}, {"frequency_cm-1": 171, "symmetry": "B1u", "relative_intensity": null, "raman_active": false, "kinetic_energy": "S 96%", "motion": "turns PS₄ groups"}, {"frequency_cm-1": 174, "symmetry": "A1g", "relative_intensity": null, "raman_active": true, "kinetic_energy": "S 100%", "motion": "turns PS₄ groups"}, {"frequency_cm-1": 176, "symmetry": "A2u (∥ c)", "relative_intensity": 0, "raman_active": false, "kinetic_energy": "S 94%", "motion": "turns PS₄ groups"}, {"frequency_cm-1": 177, "symmetry": "B1g", "relative_intensity": null, "raman_active": true, "kinetic_energy": "S 93%", "motion": "turns PS₄ groups"}, {"frequency_cm-1": 181, "symmetry": "A1u", "relative_intensity": null, "raman_active": false, "kinetic_energy": "S 92%", "motion": "turns PS₄ groups"}, {"frequency_cm-1": 181, "symmetry": "Eu (⊥ c)", "relative_intensity": 0, "raman_active": false, "kinetic_energy": "S 82%, La 17%", "motion": "turns PS₄ groups"}, {"frequency_cm-1": 181, "symmetry": "B2u", "relative_intensity": null, "raman_active": false, "kinetic_energy": "S 95%", "motion": "turns PS₄ groups"}, {"frequency_cm-1": 182, "symmetry": "Eg", "relative_intensity": null, "raman_active": true, "kinetic_energy": "S 70%, La 22%", "motion": "stretches La–S"}, {"frequency_cm-1": 185, "symmetry": "A2g", "relative_intensity": null, "raman_active": false, "kinetic_energy": "S 91%", "motion": "turns PS₄ groups"}, {"frequency_cm-1": 188, "symmetry": "B2g", "relative_intensity": null, "raman_active": true, "kinetic_energy": "S 93%", "motion": "turns PS₄ groups"}, {"frequency_cm-1": 196, "symmetry": "Eg", "relative_intensity": null, "raman_active": true, "kinetic_energy": "S 81%, La 18%", "motion": "bends PS₄ groups"}, {"frequency_cm-1": 201, "symmetry": "A1u", "relative_intensity": null, "raman_active": false, "kinetic_energy": "S 96%", "motion": "bends PS₄ groups"}, {"frequency_cm-1": 202, "symmetry": "B1u", "relative_intensity": null, "raman_active": false, "kinetic_energy": "S 91%", "motion": "bends PS₄ groups"}, {"frequency_cm-1": 206, "symmetry": "Eu (⊥ c)", "relative_intensity": 0, "raman_active": false, "kinetic_energy": "S 83%, La 16%", "motion": "bends PS₄ groups"}, {"frequency_cm-1": 214, "symmetry": "B1g", "relative_intensity": null, "raman_active": true, "kinetic_energy": "S 86%", "motion": "bends PS₄ groups"}, {"frequency_cm-1": 214, "symmetry": "A1g", "relative_intensity": null, "raman_active": true, "kinetic_energy": "S 96%", "motion": "bends PS₄ groups"}, {"frequency_cm-1": 251, "symmetry": "B1g", "relative_intensity": null, "raman_active": true, "kinetic_energy": "S 97%", "motion": "bends PS₄ groups"}, {"frequency_cm-1": 252, "symmetry": "Eg", "relative_intensity": null, "raman_active": true, "kinetic_energy": "S 95%", "motion": "bends PS₄ groups"}, {"frequency_cm-1": 252, "symmetry": "Eu (⊥ c)", "relative_intensity": 2, "raman_active": false, "kinetic_energy": "S 90%", "motion": "bends PS₄ groups"}, {"frequency_cm-1": 253, "symmetry": "Eu (⊥ c)", "relative_intensity": 0, "raman_active": false, "kinetic_energy": "S 92%", "motion": "bends PS₄ groups"}, {"frequency_cm-1": 255, "symmetry": "B1g", "relative_intensity": null, "raman_active": true, "kinetic_energy": "S 89%", "motion": "bends PS₄ groups"}, {"frequency_cm-1": 257, "symmetry": "B1u", "relative_intensity": null, "raman_active": false, "kinetic_energy": "S 91%", "motion": "bends PS₄ groups"}, {"frequency_cm-1": 258, "symmetry": "Eg", "relative_intensity": null, "raman_active": true, "kinetic_energy": "S 88%", "motion": "bends PS₄ groups"}, {"frequency_cm-1": 260, "symmetry": "A1g", "relative_intensity": null, "raman_active": true, "kinetic_energy": "S 89%", "motion": "bends PS₄ groups"}, {"frequency_cm-1": 260, "symmetry": "A1u", "relative_intensity": null, "raman_active": false, "kinetic_energy": "S 91%", "motion": "bends PS₄ groups"}, {"frequency_cm-1": 269, "symmetry": "A2g", "relative_intensity": null, "raman_active": false, "kinetic_energy": "S 87%", "motion": "bends PS₄ groups"}, {"frequency_cm-1": 274, "symmetry": "A2u (∥ c)", "relative_intensity": 18, "raman_active": false, "kinetic_energy": "S 84%, P 15%", "motion": "bends PS₄ groups"}, {"frequency_cm-1": 274, "symmetry": "B1u", "relative_intensity": null, "raman_active": false, "kinetic_energy": "S 98%", "motion": "bends PS₄ groups"}, {"frequency_cm-1": 276, "symmetry": "Eg", "relative_intensity": null, "raman_active": true, "kinetic_energy": "S 84%, P 15%", "motion": "bends PS₄ groups"}, {"frequency_cm-1": 278, "symmetry": "A1u", "relative_intensity": null, "raman_active": false, "kinetic_energy": "S 98%", "motion": "bends PS₄ groups"}, {"frequency_cm-1": 280, "symmetry": "Eu (⊥ c)", "relative_intensity": 0, "raman_active": false, "kinetic_energy": "S 84%", "motion": "bends PS₄ groups"}, {"frequency_cm-1": 284, "symmetry": "B2g", "relative_intensity": null, "raman_active": true, "kinetic_energy": "S 85%, P 15%", "motion": "bends PS₄ groups"}, {"frequency_cm-1": 287, "symmetry": "A1g", "relative_intensity": null, "raman_active": true, "kinetic_energy": "S 100%", "motion": "bends PS₄ groups"}, {"frequency_cm-1": 291, "symmetry": "B2u", "relative_intensity": null, "raman_active": false, "kinetic_energy": "S 90%", "motion": "bends PS₄ groups"}, {"frequency_cm-1": 295, "symmetry": "Eu (⊥ c)", "relative_intensity": 37, "raman_active": false, "kinetic_energy": "S 87%", "motion": "bends PS₄ groups"}, {"frequency_cm-1": 296, "symmetry": "A2u (∥ c)", "relative_intensity": 0, "raman_active": false, "kinetic_energy": "S 91%", "motion": "bends PS₄ groups"}, {"frequency_cm-1": 303, "symmetry": "Eg", "relative_intensity": null, "raman_active": true, "kinetic_energy": "S 86%", "motion": "bends PS₄ groups"}, {"frequency_cm-1": 310, "symmetry": "A2g", "relative_intensity": null, "raman_active": false, "kinetic_energy": "S 93%", "motion": "bends PS₄ groups"}, {"frequency_cm-1": 315, "symmetry": "B2u", "relative_intensity": null, "raman_active": false, "kinetic_energy": "S 96%", "motion": "bends PS₄ groups"}, {"frequency_cm-1": 316, "symmetry": "B2g", "relative_intensity": null, "raman_active": true, "kinetic_energy": "S 94%", "motion": "bends PS₄ groups"}, {"frequency_cm-1": 418, "symmetry": "B1g", "relative_intensity": null, "raman_active": true, "kinetic_energy": "S 100%", "motion": "stretches P–S symmetrically"}, {"frequency_cm-1": 418, "symmetry": "B1u", "relative_intensity": null, "raman_active": false, "kinetic_energy": "S 100%", "motion": "stretches P–S symmetrically"}, {"frequency_cm-1": 421, "symmetry": "A1u", "relative_intensity": null, "raman_active": false, "kinetic_energy": "S 100%", "motion": "stretches P–S symmetrically"}, {"frequency_cm-1": 421, "symmetry": "Eu (⊥ c)", "relative_intensity": 0, "raman_active": false, "kinetic_energy": "S 100%", "motion": "stretches P–S symmetrically"}, {"frequency_cm-1": 423, "symmetry": "Eg", "relative_intensity": null, "raman_active": true, "kinetic_energy": "S 100%", "motion": "stretches P–S symmetrically"}, {"frequency_cm-1": 424, "symmetry": "A1g", "relative_intensity": null, "raman_active": true, "kinetic_energy": "S 100%", "motion": "stretches P–S symmetrically"}, {"frequency_cm-1": 553, "symmetry": "Eg", "relative_intensity": null, "raman_active": true, "kinetic_energy": "P 62%, S 38%", "motion": "stretches P–S antisymmetrically"}, {"frequency_cm-1": 553, "symmetry": "A1g", "relative_intensity": null, "raman_active": true, "kinetic_energy": "P 60%, S 40%", "motion": "stretches P–S antisymmetrically"}, {"frequency_cm-1": 556, "symmetry": "A2u (∥ c)", "relative_intensity": 60, "raman_active": false, "kinetic_energy": "P 63%, S 37%", "motion": "stretches P–S antisymmetrically"}, {"frequency_cm-1": 556, "symmetry": "Eu (⊥ c)", "relative_intensity": 0, "raman_active": false, "kinetic_energy": "P 61%, S 38%", "motion": "stretches P–S antisymmetrically"}, {"frequency_cm-1": 558, "symmetry": "Eu (⊥ c)", "relative_intensity": 100, "raman_active": false, "kinetic_energy": "P 63%, S 37%", "motion": "stretches P–S antisymmetrically"}, {"frequency_cm-1": 559, "symmetry": "B1u", "relative_intensity": null, "raman_active": false, "kinetic_energy": "P 61%, S 39%", "motion": "stretches P–S antisymmetrically"}, {"frequency_cm-1": 559, "symmetry": "A2g", "relative_intensity": null, "raman_active": false, "kinetic_energy": "P 64%, S 36%", "motion": "stretches P–S antisymmetrically"}, {"frequency_cm-1": 562, "symmetry": "B2g", "relative_intensity": null, "raman_active": true, "kinetic_energy": "P 63%, S 37%", "motion": "stretches P–S antisymmetrically"}, {"frequency_cm-1": 564, "symmetry": "B1g", "relative_intensity": null, "raman_active": true, "kinetic_energy": "P 60%, S 40%", "motion": "stretches P–S antisymmetrically"}, {"frequency_cm-1": 565, "symmetry": "Eg", "relative_intensity": null, "raman_active": true, "kinetic_energy": "P 63%, S 37%", "motion": "stretches P–S antisymmetrically"}, {"frequency_cm-1": 566, "symmetry": "Eu (⊥ c)", "relative_intensity": 4, "raman_active": false, "kinetic_energy": "P 62%, S 38%", "motion": "stretches P–S antisymmetrically"}, {"frequency_cm-1": 567, "symmetry": "A1u", "relative_intensity": null, "raman_active": false, "kinetic_energy": "P 60%, S 40%", "motion": "stretches P–S antisymmetrically"}, {"frequency_cm-1": 569, "symmetry": "A2u (∥ c)", "relative_intensity": 3, "raman_active": false, "kinetic_energy": "P 64%, S 36%", "motion": "stretches P–S antisymmetrically"}, {"frequency_cm-1": 574, "symmetry": "B2u", "relative_intensity": null, "raman_active": false, "kinetic_energy": "P 64%, S 36%", "motion": "stretches P–S antisymmetrically"}, {"frequency_cm-1": 577, "symmetry": "Eg", "relative_intensity": null, "raman_active": true, "kinetic_energy": "P 61%, S 39%", "motion": "stretches P–S antisymmetrically"}, {"frequency_cm-1": 580, "symmetry": "B2u", "relative_intensity": null, "raman_active": false, "kinetic_energy": "P 62%, S 38%", "motion": "stretches P–S antisymmetrically"}, {"frequency_cm-1": 582, "symmetry": "A2g", "relative_intensity": null, "raman_active": false, "kinetic_energy": "P 62%, S 37%", "motion": "stretches P–S antisymmetrically"}, {"frequency_cm-1": 589, "symmetry": "B2g", "relative_intensity": null, "raman_active": true, "kinetic_energy": "P 63%, S 36%", "motion": "stretches P–S antisymmetrically"}]}, "structure": {"origin_choice": 2, "cell": {"a": 11.003, "c": 19.516}, "sites": [["La", "8a", 0, 0.25, 0.375], ["La", "8b", 0, 0.25, 0.125], ["P", "16e", 0.0363, 0, 0.25], ["S", "32g", 0.0703, 0.0017, 0.8356], ["S", "32g", 0.095, 0.112, 0.0018]], "relaxed_in": "r²SCAN+rVV10", "starting_structure": "a calculated one from the Materials Project"}, "ground_state": {"method": "r²SCAN+rVV10", "program": "dft", "energy_above_hull_meV_per_atom": 0, "magnetic_order": "none"}, "notes_on_the_results": {"notes": ["The Born charges, as means over directions and each element's atoms, are 3.94 for La, 2.68 for P and −1.66 for S. A line's dipole needn't follow from the mean Born charges, since their principal values run from 1.69 to 3.36 for P and from −2.41 to −0.71 for S.", "The remaining notes are on the crystal's structure and ground state.", "Learned potentials relaxed some other structures of this formula and put them higher, and DFT didn't calculate them, so one may still be lower."]}, "run_times": {"this_property": ["r²SCAN+rVV10 finite-difference Γ-point phonons with their ground state (48 atoms, 16 k-points): 7.1 min on 16 vCPUs (AMD EPYC).", "r²SCAN DFPT permittivity and Born charges with their ground state (48 atoms, 16 k-points, further k-points of its own for the field's response): 52 s on 16 vCPUs (AMD EPYC).", "Together these used 2.1 vCPU-hours."]}}